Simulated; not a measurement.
{"formula": "Ca6Ni5O15", "space_group": "P2_1", "property": "piezoelectric response", "method": {"name": "r²SCAN+U (U = 2.4 eV on Ni), from the Berry phases and stresses of strained cells, the Born charges and the vibrations at Γ, at 0 K, with those charges from Berry phases, and with the electronic permittivity in HSE06, in its magnetic order", "program": "dft", "known_error": "In our tests of r²SCAN on three crystals like wurtzite, d₃₃ was 2 to 20% from the measured one, and a soft crystal's coefficients, or those whose electrons' and atoms' parts largely cancel, can be much further off; none of those tests was on a magnet."}, "notes": ["The coefficients are the independent ones of one domain, in Voigt's notation, with x along a and y in the plane of a and b. e is for a held strain, and d for a free crystal. Both change sign in the inverted crystal.", "The remaining notes are on the crystal's structure and ground state.", "In our tests on oxides, the gap in r²SCAN with a U missed measured ones by 0.5 eV on average, and was about as often too wide as too narrow.", "r²SCAN+U can choose the wrong magnetic order, or give one to a crystal that really has none.", "With a U, an order of the d orbitals can distort a crystal far more than it really does."], "caution": "Some of these results are doubtful; see the notes after them.", "values": {"largest_longitudinal_e_C_per_m2": 0.26, "largest_longitudinal_d_pC_per_N": 1.8, "largest_shear_d_pC_per_N": 2.8, "size_of_hydrostatic_d_pC_per_N": 0.4, "largest_longitudinal_g_mV_m_per_N": 17.7, "largest_thickness_coupling_k2_percent": 0.3, "largest_shear_thickness_coupling_k2_percent": 0.5, "largest_clamped_film_e31f_C_per_m2": 0.26, "largest_harvesting_figure_GPa": 0.64, "e_C_per_m2": {"e14": 0.02, "e16": -0.13, "e21": -0.01, "e22": 0.26, "e23": -0.12, "e25": -0.09, "e34": -0.04, "e36": 0.0}, "d_pC_per_N": {"d14": 0.6, "d16": -2.2, "d21": -0.3, "d22": 1.8, "d23": -1.1, "d25": -1.5, "d34": -0.9, "d36": 0.1}, "elastic_constants_GPa": {"C11": 175, "C12": 74.6, "C13": 102, "C22": 190, "C23": 60.6, "C33": 217, "C44": 46.2, "C55": 84.6, "C66": 61.2, "C15": -12.3, "C25": -0.3, "C35": -26.8, "C46": 4.4}}, "structure": {"cell": {"a": 6.655, "b": 9.138, "c": 9.783, "beta": 95.17}, "sites": [["Ca", "2a", 0.001, 0, 0.2449], ["Ca", "2a", 0.1857, 0.3003, 0.099], ["Ca", "2a", 0.1928, 0.8047, 0.5918], ["Ca", "2a", 0.3554, 0.969, 0.9243], ["Ca", "2a", 0.3571, 0.475, 0.4283], ["Ca", "2a", 0.4953, 0.3386, 0.7556], ["Ni", "2a", 0.0004, 0.6485, 0.2513], ["Ni", "2a", 0.1976, 0.6427, 0.0511], ["Ni", "2a", 0.2028, 0.1513, 0.5512], ["Ni", "2a", 0.3989, 0.1534, 0.3499], ["Ni", "2a", 0.4034, 0.6446, 0.8533], ["O", "2a", 0.0738, 0.6216, 0.4395], ["O", "2a", 0.0766, 0.1215, 0.9356], ["O", "2a", 0.1517, 0.249, 0.3805], ["O", "2a", 0.1531, 0.7393, 0.8777], ["O", "2a", 0.1581, 0.2952, 0.679], ["O", "2a", 0.1644, 0.7903, 0.18], ["O", "2a", 0.2101, 0.5282, 0.2076], ["O", "2a", 0.2167, 0.0318, 0.7055], ["O", "2a", 0.2606, 0.4771, 0.9466], ["O", "2a", 0.2785, 0.9949, 0.4393], ["O", "2a", 0.3405, 0.0615, 0.1566], ["O", "2a", 0.3402, 0.5704, 0.6726], ["O", "2a", 0.4676, 0.7027, 0.0377], ["O", "2a", 0.473, 0.2139, 0.55], ["O", "2a", 0.4928, 0.3166, 0.2603]], "relaxed_in": "r²SCAN+U (U = 2.4 eV on Ni)", "starting_structure": "a guess, made by putting other elements into another crystal's structure, and relaxing or resizing it with learned potentials"}, "ground_state": {"method": "r²SCAN+U", "program": "dft", "energy_above_hull_meV_per_atom": 30, "magnetic_order": "antiferromagnetic", "kind_of_order_is_decided_in_this_method": false}, "notes_on_the_results": {"notes": ["Those differ slightly, which adds to the error of any difference between the runs, and can by itself fail a check.", "Perturbation theory here doesn't take r²SCAN with spin, so the electronic permittivity, on which k² and g rest in part, is HSE06's. In our tests HSE06's electronic permittivity was 5% below the measured one in MnO, and 7 to 25% below PBEsol+U's in four oxides. A soft polar vibration may need a finer k-mesh than this calculation has, so the values are less certain than usual.", "The longitudinal e is largest in size along b, at +0.26 C/m². Of that, −0.01 comes from the electrons with the atoms held, and +0.27 from the atoms' shifts.", "A plate's most nearly longitudinal thickness vibration has a coupling k² of up to 0.3%, with the plate's normal along b. Along it, the stiffness against stretching is 190 GPa. A shear thickness vibration's k² is up to 0.5%, with the normal along (x, y, z) = (0.37, 0.85, 0.38). Its motion is along (x, y, z) = (0.62, −0.53, 0.58), with an e of 0.17 C/m² in size and a stiffness at zero field of 61.6 GPa.", "In a film that its substrate holds in the plane, the transverse coefficient e₃₁,f, which is the charge on its faces for a stretch in the plane, is up to 0.26 C/m² in size, with the film's normal along b. With that normal, e₃₁,f is −0.26 C/m² for a stretch along (x, y, z) = (0.54, 0.00, 0.84), against −0.05 for one across that. Of the −0.26, −0.04 comes from the electrons with the atoms held, and −0.22 from the atoms' shifts. The harvesting figure e₃₁,f²/ε is up to 0.64 GPa, with the normal along b.", "In size, the largest longitudinal d is 1.8 pC/N, along b. The largest voltage coefficient g of a plate with electrodes on its faces, which is d over the free crystal's permittivity, both along its normal, is 17.7 mV m/N, along b. The largest shear coefficient of any cut is 2.8 pC/N in size, with the field along (x, y, z) = (0.31, 0.84, 0.45), and the shear in a plane that contains the field. The hydrostatic coefficient, which is the polarisation that an equal pressure on all sides gives, is 0.4 pC/N in size. For a field along the polar axis, in whichever sense gives the larger result, the least of the three principal strain coefficients is −1.5 pC/N.", "For comparison, the crystal was relaxed again and calculated wholly in PBEsol, with a U of 6.2 eV on Ni. Its volume there is 1.1% smaller. Its gap on the k-mesh is then 0.94 eV. That gives a largest longitudinal e of 0.26 C/m² and d of 2.0 pC/N. That relaxation, and any run in PBEsol with phonons or Berry phases, count in this record's times, but not in its values.", "The remaining notes are on the crystal's structure and ground state.", "The crystal's relaxation began in space group R32 with 26 atoms in the primitive cell, and didn't keep that symmetry.", "Against the structure on which the magnetic orders were first compared, the lowest one's relaxation shifts atoms by up to 0.12 Å."]}, "run_times": {"this_property": ["r²SCAN+U finite-difference Γ-point phonons with their ground state (52 atoms, 40 k-points, spin-polarised): 4.0 h on 16 vCPUs (AMD EPYC).", "r²SCAN+U single point with Berry-phase polarisation, 157 runs (52 atoms, 96 k-points, spin-polarised): 8.8 to 20 min each on 32 vCPUs, summing to 33 h.", "HSE06 single point (52 atoms, 16 k-points, spin-polarised): 2.1 h on 16 vCPUs (AMD EPYC).", "HSE06 DFPT permittivity and Born charges with their ground state (52 atoms, 16 k-points, further k-points of its own for the field's response, spin-polarised): 48 min on 32 vCPUs (AMD EPYC).", "r²SCAN+U single point with Berry-phase polarisation, 9 runs (52 atoms, 80 k-points, spin-polarised): 2.8 to 4.3 min each on 16 vCPUs (AMD EPYC), summing to 30 min.", "PBEsol+U single point, 3 runs (52 atoms, spin-polarised): from 35 s (16 k-points) to 2.1 min (64 k-points) on 16 vCPUs (AMD EPYC), summing to 3.4 min.", "PBEsol+U search for the lowest filling of the orbitals (52 atoms, 6 k-points, spin-polarised, light settings): 3.8 min on 4 vCPUs (AMD EPYC).", "PBEsol+U relaxation, 2 runs (52 atoms, spin-polarised): 2.6 min (72 k-points, 2 steps) and 4.5 min (36 k-points, 9 steps) on 16 vCPUs (AMD EPYC).", "PBEsol+U single point with band energies, 3 runs (52 atoms, 72 k-points, spin-polarised): from 3.5 min (bands at 34 k-points) to 9.4 min (bands at 155 k-points) on 16 vCPUs (AMD EPYC), summing to 17 min.", "PBEsol+U DFPT Γ-point phonons, permittivity and Born charges with their ground state (52 atoms, 40 k-points, further k-points of its own for the field's response, spin-polarised): 90 min on 16 vCPUs (AMD EPYC).", "PBEsol+U single point with Berry-phase polarisation, 7 runs (52 atoms, 175 k-points, spin-polarised): 5.2 to 6.4 min each on 16 vCPUs (AMD EPYC), summing to 41 min.", "PBEsol+U single point with Berry-phase polarisation, 2 runs (52 atoms, 175 k-points, spin-polarised): 3.6 to 3.8 min each on 32 vCPUs (AMD EPYC).", "Together these used 1239 vCPU-hours."]}}